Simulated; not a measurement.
{"formula": "TiSi2", "space_group": "Cmcm", "property": "Seebeck coefficient against doping and temperature", "of": {"carriers": "holes"}, "method": {"name": "Boltzmann equation at a constant relaxation time, on HSE06's bands with spin–orbit coupling, as our own script fitted them to its levels and r²SCAN's", "program": "The DFT code and BoltzTraP2 26.3.1", "known_error": "In our tests on five undoped semimetals at 300 K, it had the wrong sign in two, and missed the measured coefficients by 8 to 79 μV/K, while it gave another, Fe₂VAl, a false gap of about 1 eV. In later tests with the DFT code on ScAs and WSi₂, whose bands overlap by over 1 eV, it had the right signs, and missed their small coefficients by up to 7 μV/K. Our only test on a doped crystal whose bands overlap by over 0.1 eV in r²SCAN was Cu₃SbSe₄, which is really a semiconductor, and there it missed measured coefficients by up to 370 μV/K."}, "notes": ["Each mass is that of one parabolic band with as many holes and the same conductivity or Seebeck coefficient. Those are of the holes alone, and count the undoped crystal's own among them.", "The values without an axis are for grains of all orientations side by side.", "While one sign of carrier conducts, the coefficient depends on how the relaxation time changes with energy, and not on its length. The second set of values has scattering in proportion to the density of states, which in doped crystals missed measurements by more, nearly always falling short, and sometimes had the wrong sign. Among undoped semimetals it had the measured sign in CoSi, NbP, NbAs, TaAs and ScAs, but on r²SCAN's bands not in Fe₂VAl.", "Doping only moves the Fermi level in the static crystal's bands, which is crude at 10²¹ per cm³. Phonon drag and polarons are left out, and whether the crystal can be so doped or so heated isn't calculated."], "caution": "Some of these results are doubtful; see the notes after them.", "values": {"seebeck_coefficient_microvolt_per_K": null}, "structure": {"cell": {"a": 3.526, "b": 13.509, "c": 3.567}, "sites": [["Ti", "4c", 0, 0.1032, 0.25], ["Si", "4c", 0, 0.4417, 0.25], ["Si", "4c", 0, 0.7503, 0.25]], "relaxed_in": "r²SCAN", "starting_structure": "a calculated one from the Materials Project"}, "ground_state": {"method": "r²SCAN", "program": "dft", "energy_above_hull_meV_per_atom": 0, "magnetic_order": "none"}, "notes_on_the_results": {"notes": ["The interpolation misses further points by about 16 meV, which is more than our check allows. So the figures are only a guide, and aren't counted as this crystal's values.", "The bands are r²SCAN's, corrected by a fit to HSE06's own levels at 90 k-points. Near the edges the fit misses a point that is left out of it by about 13 meV, on average.", "The bands have an overlap of 1.24 eV, against an overlap of 1.04 eV in r²SCAN with spin–orbit coupling. A narrow gap or an overlap can change much with the method, and these results with it.", "Within 0.3 eV of their top, the valence bands have maxima at Γ (one valley) and at a point near k = (0, 0.26, 0.35) (4 valleys, 0.20 eV lower). Here k is in the reciprocal axes of the conventional cell. Valleys with a barrier of under 15 meV between them count as one.", "BoltzTraP2 interpolated the bands from 625 k-points that symmetry leaves distinct, and misses further points in and around the overlap by about 16 meV.", "If the real crystal has a gap, even HSE06 may leave it too narrow or closed, since the structure was relaxed without one, which can move the bonds that set it.", "The undoped crystal's own electrons and holes change the coefficient by 10 μV/K or more up to 10²¹ per cm³ at 300 K, up to 10²¹ at 600 K and up to 10²¹ at 900 K, and the second set's often at heavier doping and lower temperature too. Those values hang on the overlap, and on giving electrons and holes the same relaxation time.", "The undoped values hang on the overlap, and the coefficient above all on the assumption that electrons and holes have the same relaxation time. At 300 and 600 K the two sets disagree even in its sign, so the bands alone don't settle it.", "The highest power factor is sought among the dopings of 10¹⁷ to 10²¹ per cm³ that give the coefficient the carriers' own sign, and leave the Fermi level within 0.5 eV of the overlap. At 300, 600 and 900 K it is still rising at one of those limits. At 300, 600 and 900 K its coefficient is under 100 μV/K in size, so the carriers' own conduction of heat would leave a poor thermoelectric."]}, "run_times": {"this_property": ["r²SCAN+SOC single point with band energies, 7 runs (6 atoms, 576 k-points): from 10 s (bands at 14 k-points) to 19 s (bands at 255 k-points) on 16 vCPUs (AMD EPYC), summing to 89 s.", "Gaussian-process model of a hybrid's correction to the bands, 4 runs: 1 s each on 4 vCPUs (Intel Xeon), summing to 4 s.", "HSE06+SOC single point with band energies, 3 runs (6 atoms, 72 k-points, light settings): from 3.7 min (bands at 20 k-points) to 4.6 min (bands at 28 k-points) on 16 vCPUs (AMD EPYC), summing to 12 min.", "BoltzTraP2, band interpolation and Boltzmann transport (6 atoms, 9 bands, 625 irreducible k-points): 8 s on 4 vCPUs (Intel Xeon).", "BoltzTraP2, band interpolation and search for valleys (6 atoms, 9 bands, 625 irreducible k-points): 5 s on 4 vCPUs (Intel Xeon).", "Together these used 3.7 vCPU-hours."]}}